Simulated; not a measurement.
{"reaction": "[Zn(H₂O)₆]²⁺ + C₆H₄NO₂⁻ ⇌ [Zn(C₆H₄NO₂)(H₂O)₄]⁺ + 2 H₂O", "what": "Binding of C₆H₄NO₂⁻, to give Zn(II) with 1 × picolinate, at a net charge of +1", "ligand": {"name": "picolinate", "as_a_neutral_molecule": "C₆H₅NO₂", "SMILES_without_its_movable_protons,_and_with_its_donors_numbered": "[n:1]1ccccc1C([O-:2])=[O:3]"}, "about": "An equilibrium in water at 25 °C and infinite dilution, of the sort that decides what wet etches, cleans and polishes dissolve and keep in solution. A complex here has one central atom, and is given in its lowest form found, with whatever number of bound waters that has. Ions and ligands are crossed to fill series, so many of these species would really precipitate, polymerise or react further, or form too slowly to be seen, and none of that is considered.", "series": ["Binding of C₆H₄NO₂⁻, to give M(II) with 1 × picolinate, at a net charge of +1", "Binding of L, with a charge of −1, to give Zn(II) with 1 × L, at a net charge of +1", "Binding of C₆H₄NO₂⁻, to give Zn(II) with n × picolinate, at a net charge of +2 − n"], "method": {"solvent": "There are two models of the water, both inside a continuum. The fuller one gives each solute 12 explicit outer waters, beyond any that are bound to its centre. The other has no outer waters. The continuum has no hydrogen bonds, and hydrates small or highly charged ions too weakly, so without outer waters a reaction that neutralises charge is often too favourable by many powers of ten.", "structures": "The learned potential OrbMol-v2, with a cheap continuum and corrections from DFT, searched the number of bound waters, the donors, the protons' places, the shape and the conformation. The lowest forms were then relaxed in B3LYP-D4 by PySCF, in C-PCM water with SMD's radii, with def2-SVP on H to F, def2-TZVP on heavier atoms (less the main groups' f functions), and diffuse functions on N, chalcogens and halogens. They were ranked by their free energy in ωB97M-V, the main method, less 8 kJ/mol for each bound water, which is our estimate of its gain from outer waters. The lowest was given outer waters, as were any close second and any likely form with one or two more bound waters, which may last only among outer ones. The lowest of those was then taken, by that method and the potential's vibrations, or by DFT's own where those were in doubt. It's used in every method. The model with no outer waters uses the form from which that cluster was begun, which needn't be its own lowest. Except under its clusters, a species is described below as it is with no outer waters.", "outer_waters": "The learned potential searched about 250 arrangements of the outer waters on that form, and B3LYP-D4 relaxed the whole of the likeliest cluster in which the solute keeps its protons and ligands. Its vibrations are from one-sided differences of DFT's forces, less the potential's estimate of their anharmonic error. A solute X has the chemical potential of X(H₂O)₁₂, less that of (H₂O)₁₂ at a twelfth of the liquid's concentration. One minimum so stands for the liquid's many arrangements. Bound waters may come off as it relaxes, which leaves more than 12 outer ones, and those further ones are subtracted at water's own chemical potential. The solute's conformation isn't searched again among the waters, so it may keep an inner hydrogen bond that they would really open. A free ligand, or an ion with only water's ligands, usually has the mean of two or three independent searches. Any CCSD(T) value with outer waters is ωB97M-V's, plus what CCSD(T) changes in the reaction without them, in which each proton is for this counted as H₃O⁺ less H₂O. There is none if a species has another form among the waters.", "free_energies": "All methods share the terms for nuclear motion: a rigid rotor with B3LYP-D4's unscaled harmonic vibrations, from differences of its forces, with Grimme's free-rotor entropy for modes under about 100 cm⁻¹. Small imaginary wavenumbers, which waters' nearly free turns often give, count as real. The terms include the spin's multiplicity and the symmetry number, which for a complex and its clusters is that of its donors on the nearest ideal polyhedron, halved if it's chiral and its ligand isn't. A linear complex has the whole molecule's, if that is larger. Other forms, conformers and orbital degeneracy aren't counted. Solutes are at 1 mol/L, and water is the pure liquid.", "energies": "Final energies are single points by PySCF, in the def2-TZVPD basis with density fitting, in SMD's continuum of water at 25 °C, with SMD18's radii for Br and I and at least 2 Å for each metal. Elements past Kr have def2's scalar-relativistic core potentials, and there is no other relativity, no spin–orbit coupling and no counterpoise correction. The second continuum is C-PCM, with 1.2 times the van der Waals radii (1.32 Å for H, and at least 2.4 Å for metals) and no surface tensions. The values in a vacuum are on the same structures. There most ions with two or more negative charges don't bind their last electrons, which only the basis holds in. CCSD(T) is a composite estimate of its basis limit in a vacuum, with ωB97M-V's solvation energy added: Hartree–Fock in quadruple zeta, MP2's correlation extrapolated from triple and quadruple zeta (both by PySCF), and Psi4's DLPNO-CCSD(T) less its local MP2 in triple zeta, with its normal cut-offs, but for a tight one on pairs and looser ones on triples. The bases are jun-cc-pV(n+d)Z for H, B to F and Al to Cl, cc-pwCVnZ for the d block, and aug-cc-pwCVnZ less its highest diffuse shell for the heavier p block, with core potentials from Cu on. The d block's outer cores and the heavier p block's d shells are correlated, and other cores are frozen. On 14 small reactions of ours, the local approximation was 0.014 eV (0.6% of their mean size) from canonical CCSD(T) on average, and at most 0.04 eV (3%), and bound every complex a little too weakly.", "water": "With outer waters, a water molecule's chemical potential is the step from (H₂O)₁₂ to (H₂O)₁₃, by the means of about 16 searches of each. Without them, it's that of one molecule in the continuum, at 55.34 mol/L.", "properties": "Charges, spins and Wiberg's bond orders are of ωB97M-V's orbitals in SMD, in intrinsic atomic orbitals that are built on the free atoms' Hartree–Fock orbitals. The frontier levels are that calculation's too, where the lowest empty one is often a diffuse state, and the dipole is about the centre of mass.", "tests": "Of 464 species that were searched again with twice the starts, 13 came out over 14 kJ/mol lower with outer waters, which is 2.5 powers of ten in a constant, and 13 as much higher. The largest fall was 25 kJ/mol. Of 925 searches of outer waters on ions that had several, 1 ended over 25 kJ/mol above their middle one, or the lower of two. Such a stray is left out, but wouldn't be noticed in a complex with a ligand, which nearly always has only one. In 189 reactions with no outer waters, ωB97M-V/def2-QZVPPD was 2.9 kJ/mol from the main method on average (4.2% of their free energies' mean size). In 189 reactions with no outer waters, ωB97M-V by Psi4 was 0.9 kJ/mol from the main method on average (1.3% of their free energies' mean size).", "runs": "The runs below include those on rival forms, whose warnings needn't apply to the forms that are used."}, "results": [{"model": "with 12 outer waters", "equation": "[Zn(H₂O)₆]²⁺ + C₆H₄NO₂⁻ ⇌ [Zn(C₆H₄NO₂)(H₂O)₄]⁺ + 2 H₂O", "known_error": "Against 553 binding constants that were measured, or follow from measured constants, ωB97M-V's values with 12 outer waters were 2.5 powers of ten off on average (50% of their mean size), with a mean error of +1.8. The other methods' average misses were: PBE0-D3(BJ) 3.3, r²SCAN-D4 2.9, CCSD(T) 2.5 (on 131). Between like-charged cases that differ only in the ion or the ligand, the 2741 changes were off by 67% of their measured mean size, and 92% of the 1754 of a power of ten or more had the right sign. Within one oxidation state, the 2708 changes were off by 67% of their measured mean size, and 92% of the 1736 of a power of ten or more had the right sign. The check of ωB97M-V, whose marks were 2 powers of ten, 50% and 85%, was missed. For the 172 with a ligand that we class, like this one, as binding by two donors, the mean error was +2.3, with a standard deviation of 1.8. For the 137 with this case's charges, the mean error was +1.3, with a standard deviation of 2.0. For the 45 with this ion, the mean error was +2.7, with a standard deviation of 2.1. For the 3 with this ligand, the mean error was +1.9.", "scatter": "Independent searches of one solute's outer waters scatter by about 6 kJ/mol, which here is a standard deviation of about 1.3 in the value.", "log₁₀ K of binding": {"ωB97M-V": 7.5, "PBE0-D3(BJ)": 8.5, "r²SCAN-D4": 7.4, "CCSD(T)": 8.5}, "agreement": "The 4 methods agree in sign, and span 1.1, or 15% of ωB97M-V's value. They share the structures and the model of the water, whose errors aren't in that spread."}, {"model": "with no outer waters", "equation": "[Zn(H₂O)₆]²⁺ + C₆H₄NO₂⁻ ⇌ [Zn(C₆H₄NO₂)(H₂O)₄]⁺ + 2 H₂O", "known_error": "Against 553 binding constants that were measured, or follow from measured constants, ωB97M-V's values with no outer waters were 9.3 powers of ten off on average (185% of their mean size), with a mean error of +9.3. The other methods' average misses were: PBE0-D3(BJ) 10.0, r²SCAN-D4 10.1, LC-ωPBE-D3(BJ) 10.4, CCSD(T) 9.1 (on 188). Between like-charged cases that differ only in the ion or the ligand, the 2741 changes were off by 121% of their measured mean size, and 93% of the 1754 of a power of ten or more had the right sign. Within one oxidation state, the 2708 changes were off by 120% of their measured mean size, and 93% of the 1736 of a power of ten or more had the right sign. The check of ωB97M-V, whose marks were 2 powers of ten, 50% and 85%, was missed. For the 172 with a ligand that we class, like this one, as binding by two donors, the mean error was +9.8, with a standard deviation of 4.6. For the 137 with this case's charges, the mean error was +7.7, with a standard deviation of 4.2. For the 45 with this ion, the mean error was +8.0, with a standard deviation of 5.3. For the 3 with this ligand, the mean error was +7.0.", "log₁₀ K of binding": {"ωB97M-V": 11.7, "PBE0-D3(BJ)": 12.3, "r²SCAN-D4": 11.8, "LC-ωPBE-D3(BJ)": 13.1, "CCSD(T)": 12.7}, "agreement": "The 5 methods agree in sign, and span 1.4, or 12% of ωB97M-V's value. They share the structures and the model of the water, whose errors aren't in that spread.", "in_another_continuum": {"ωB97M-V in C-PCM": 15.8}}], "free_energy's_parts_kJ_per_mol": {"ωB97M-V energy in a vacuum": -801.4, "ωB97M-V SMD solvation": 742.1, "B3LYP-D4 nuclear motion, with spin and symmetry": -7.3, "total with no outer waters": -66.7, "ωB97M-V change to the model with outer waters": 24.1, "total with 12 outer waters": -42.5}, "species": [{"species": "[Zn(H₂O)₆]²⁺", "spin": "singlet", "coordination_number": 6, "shape": "octahedral", "bonds_to_the_centre": [{"donor": "H₂O", "B3LYP-D4_lengths_Å": [2.12, 2.12, 2.121, 2.125, 2.128, 2.128], "ωB97M-V_bond_orders": [0.11, 0.11, 0.11, 0.11, 0.11, 0.11]}], "ωB97M-V_charges_e": {"Zn": 1.58, "H₂O, on average": 0.07}, "most_positive_proton": {"on": "O", "ωB97M-V_charge_e": 0.436, "B3LYP-D4_bond_length_Å": 0.971}, "ωB97M-V_levels_eV": {"highest filled": -12.048, "lowest empty": 0.319}, "ωB97M-V_dipole_D": 6.14, "ωB97M-V_SMD_solvation_energy_kJ_per_mol": -912.2, "CCSD_T1_diagnostic": 0.0096, "B3LYP-D4_zero_point_energy_kJ_per_mol": 382.4, "B3LYP-D4_symmetric_stretch_of_the_bonds_to_the_centre_cm⁻¹": 347, "symmetry_number": 24, "searched": {"relaxations by the learned potential": 264, "constitutions ranked by DFT": 9, "forms that DFT began to relax": 6}, "other_forms": [{"form": "[Zn(H₂O)₅]²⁺", "spin": "singlet", "shape": "trigonal bipyramidal", "donors": {"H₂O": 5}, "free_energy_above_it_with_no_outer_waters_kJ_per_mol": {"ωB97M-V": 15.4, "PBE0-D3(BJ)": 12.4, "r²SCAN-D4": 18.5, "LC-ωPBE-D3(BJ)": 10.0}}], "its_clusters_with_outer_waters": [{"hydrogen_bonds_given_to_the_outer_waters": 12, "hydrogen_bonds_taken_from_them": 5, "ωB97M-V_charge_on_them_e": 0.56, "B3LYP-D4_bonds_to_the_centre_Å": {"H₂O": [2.102, 2.126, 2.15, 2.161, 2.169, 2.171]}, "ωB97M-V_chemical_potential_less_that_with_no_outer_waters_kJ_per_mol": -14.2}, {"hydrogen_bonds_given_to_the_outer_waters": 12, "hydrogen_bonds_taken_from_them": 5, "ωB97M-V_charge_on_them_e": 0.54, "B3LYP-D4_bonds_to_the_centre_Å": {"H₂O": [2.125, 2.137, 2.139, 2.141, 2.162, 2.184]}, "ωB97M-V_chemical_potential_less_that_with_no_outer_waters_kJ_per_mol": -15.3}, {"hydrogen_bonds_given_to_the_outer_waters": 11, "hydrogen_bonds_taken_from_them": 4, "ωB97M-V_charge_on_them_e": 0.56, "B3LYP-D4_bonds_to_the_centre_Å": {"H₂O": [2.119, 2.123, 2.126, 2.138, 2.162, 2.198]}, "ωB97M-V_chemical_potential_less_that_with_no_outer_waters_kJ_per_mol": -17.9}]}, {"species": "C₆H₄NO₂⁻", "spin": "singlet", "ωB97M-V_most_negative_donor's_charge_e": -0.77, "ωB97M-V_levels_eV": {"highest filled": -9.471, "lowest empty": 0.878}, "ωB97M-V_dipole_D": 15.02, "ωB97M-V_SMD_solvation_energy_kJ_per_mol": -305.9, "CCSD_T1_diagnostic": 0.015, "B3LYP-D4_zero_point_energy_kJ_per_mol": 238.0, "symmetry_number": 1, "searched": {"relaxations by the learned potential": 176, "constitutions ranked by DFT": 1, "forms that DFT began to relax": 3}, "its_clusters_with_outer_waters": [{"hydrogen_bonds_given_to_the_outer_waters": 0, "hydrogen_bonds_taken_from_them": 5, "ωB97M-V_charge_on_them_e": -0.36, "ωB97M-V_chemical_potential_less_that_with_no_outer_waters_kJ_per_mol": -7.6}, {"hydrogen_bonds_given_to_the_outer_waters": 0, "hydrogen_bonds_taken_from_them": 6, "ωB97M-V_charge_on_them_e": -0.41, "ωB97M-V_chemical_potential_less_that_with_no_outer_waters_kJ_per_mol": -10.1}, {"hydrogen_bonds_given_to_the_outer_waters": 0, "hydrogen_bonds_taken_from_them": 5, "ωB97M-V_charge_on_them_e": -0.38, "ωB97M-V_chemical_potential_less_that_with_no_outer_waters_kJ_per_mol": -8.5}]}, {"species": "[Zn(C₆H₄NO₂)(H₂O)₄]⁺", "spin": "singlet", "coordination_number": 6, "shape": "octahedral", "opposite_each_other": ["H₂O and H₂O", "H₂O and carboxyl O of C₆H₄NO₂", "H₂O and ring N of C₆H₄NO₂"], "bonds_to_the_centre": [{"donor": "carboxyl O of C₆H₄NO₂", "B3LYP-D4_lengths_Å": [2.076], "ωB97M-V_bond_orders": [0.12]}, {"donor": "ring N of C₆H₄NO₂", "B3LYP-D4_lengths_Å": [2.099], "ωB97M-V_bond_orders": [0.15]}, {"donor": "H₂O", "B3LYP-D4_lengths_Å": [2.129, 2.143, 2.181, 2.181], "ωB97M-V_bond_orders": [0.11, 0.11, 0.1, 0.09]}], "ωB97M-V_charges_e": {"Zn": 1.56, "C₆H₄NO₂": -0.82, "H₂O, on average": 0.06}, "most_positive_proton": {"on": "O", "ωB97M-V_charge_e": 0.435, "B3LYP-D4_bond_length_Å": 0.971}, "ωB97M-V_levels_eV": {"highest filled": -10.007, "lowest empty": 0.268}, "ωB97M-V_dipole_D": 22.25, "ωB97M-V_SMD_solvation_energy_kJ_per_mol": -414.4, "CCSD_T1_diagnostic": 0.0127, "B3LYP-D4_zero_point_energy_kJ_per_mol": 499.2, "symmetry_number": 1, "searched": {"relaxations by the learned potential": 220, "constitutions ranked by DFT": 32, "forms that DFT began to relax": 9}, "other_forms": [{"form": "[Zn(C₆H₄NO₂)(H₂O)₃]⁺", "spin": "singlet", "shape": "trigonal bipyramidal", "donors": {"ring N of C₆H₄NO₂": 1, "carboxyl O of C₆H₄NO₂": 1, "H₂O": 3}, "free_energy_above_it_with_no_outer_waters_kJ_per_mol": {"ωB97M-V": 4.1, "PBE0-D3(BJ)": -0.2, "r²SCAN-D4": 5.7, "LC-ωPBE-D3(BJ)": -2.1}}], "B3LYP-D4_harmonic_wavenumbers_cm⁻¹": "76i 39 44 70 82 87 98 101 108 115 120 124 138 161 169 179 200 242 265 270 296 324 374 385 393 416 427 439 459 526 530 537 547 559 659 712 715 773 850 853 935 1009 1047 1050 1066 1110 1151 1195 1300 1339 1402 1469 1503 1572 1578 1579 1580 1622 1641 1662 3204 3211 3224 3234 3749 3749 3751 3752 3824 3827 3828 3829", "B3LYP-D4_atoms_Å": "Zn 0.000 0.000 0.000; N -0.757 -1.266 -1.493; C -1.727 -2.180 -1.375; C -2.141 -2.955 -2.460; C -1.522 -2.762 -3.695; C -0.511 -1.805 -3.809; C -0.152 -1.072 -2.679; C 0.941 -0.010 -2.711; O 1.175 0.587 -1.608; O 1.530 0.210 -3.784; H -2.179 -2.292 -0.387; H -2.935 -3.692 -2.329; H -1.823 -3.351 -4.564; H -0.002 -1.624 -4.756; O 0.976 1.438 1.229; O -1.513 1.518 -0.407; O 1.426 -1.502 0.683; O -1.260 -0.624 1.617; H 1.013 1.211 2.173; H 1.896 1.614 0.970; H -2.411 1.162 -0.503; H -1.586 2.216 0.264; H 1.070 -2.406 0.673; H 1.760 -1.371 1.585; H -0.800 -1.044 2.362; H -1.797 0.084 2.009", "its_clusters_with_outer_waters": [{"hydrogen_bonds_given_to_the_outer_waters": 8, "hydrogen_bonds_taken_from_them": 4, "ωB97M-V_charge_on_them_e": 0.28, "B3LYP-D4_bonds_to_the_centre_Å": {"carboxyl O of C₆H₄NO₂": [2.119], "ring N of C₆H₄NO₂": [2.137], "H₂O": [2.1, 2.15, 2.179, 2.179]}, "ωB97M-V_chemical_potential_less_that_with_no_outer_waters_kJ_per_mol": -18.5}], "the_first_cluster's_B3LYP-D4_atoms_Å": "Zn 0.000 0.000 0.000; N -0.748 -1.159 -1.632; C -1.718 -2.077 -1.587; C -2.138 -2.766 -2.728; C -1.521 -2.483 -3.946; C -0.510 -1.519 -3.987; C -0.152 -0.874 -2.804; C 0.922 0.197 -2.765; O 1.128 0.741 -1.634; O 1.526 0.485 -3.818; H -2.172 -2.268 -0.614; H -2.933 -3.509 -2.651; H -1.823 -3.003 -4.858; H -0.005 -1.263 -4.918; O 0.899 1.514 1.283; O -1.608 1.415 -0.400; O 1.581 -1.403 0.392; O -1.085 -0.827 1.596; H 1.348 1.150 2.085; H 1.629 1.951 0.783; H -2.476 0.951 -0.313; H -1.632 2.100 0.301; H 1.410 -2.134 1.030; H 2.439 -0.995 0.655; H -0.507 -0.943 2.398; H -1.821 -0.243 1.907; O -1.885 -0.311 4.999; H -1.075 -0.737 4.638; H -2.381 -1.026 5.424; O -2.974 0.799 2.720; H -2.689 0.445 3.597; H -2.471 1.633 2.587; O 3.039 2.090 -0.346; H 3.479 2.826 -0.836; H 2.460 1.644 -1.011; O -1.349 2.916 1.941; H -1.276 3.865 2.121; H -0.430 2.574 1.838; O 0.435 -1.290 3.792; H 0.746 -2.150 3.433; H 1.202 -0.676 3.709; O 2.441 0.493 3.307; H 2.850 1.104 3.939; H 3.133 0.274 2.636; O -1.674 -3.553 1.630; H -1.626 -2.571 1.590; H -2.207 -3.748 2.415; O 1.002 -3.453 2.169; H 1.495 -4.286 2.187; H 0.059 -3.685 1.978; O 4.157 3.972 -1.994; H 3.761 4.854 -1.918; H 3.744 3.572 -2.802; O 3.059 2.716 -4.162; H 2.499 3.291 -4.706; H 2.501 1.918 -3.974; O -4.004 0.175 0.182; H -3.810 0.278 1.138; H -3.946 -0.779 0.019; O 3.885 -0.034 1.082; H 3.755 0.777 0.524; H 4.789 -0.344 0.920"}], "run_times": ["a search by a learned potential (OrbMol-v2, with a cheap continuum), with single points by B3LYP-D4 in C-PCM water in PySCF, 3 runs (3 to 22 atoms): 18 to 226 s each on 8 vCPUs (AMD EPYC, Intel Xeon).", "relaxation of the likeliest forms by B3LYP-D4 in C-PCM water, in PySCF (19 atoms): 412 s on 8 vCPUs (AMD EPYC).", "a search by a learned potential (OrbMol-v2, with a cheap continuum), with single points and forces by B3LYP-D4 in C-PCM water in PySCF (19 atoms): 164 s on 8 vCPUs (AMD EPYC).", "relaxation of the likeliest forms by B3LYP-D4 in C-PCM water, in PySCF, 2 runs (3 to 13 atoms): 17 to 186 s each on 4 vCPUs (AMD EPYC).", "vibrations by B3LYP-D4 in C-PCM water, in PySCF, 2 runs (3 to 13 atoms): 5 to 374 s each on 4 vCPUs (AMD EPYC).", "def2-TZVPD single points in PySCF, in four functionals in SMD water, and in ωB97M-V also in C-PCM and a vacuum, 8 runs (3 to 23 atoms): 11 to 964 s each on 4 vCPUs (AMD EPYC, Intel Xeon).", "vibrations by B3LYP-D4 in C-PCM water, in PySCF, 4 runs (16 to 26 atoms): 155 to 1,244 s each on 16 vCPUs (AMD EPYC, Intel Xeon).", "a search of outer waters by a learned potential (OrbMol-v2, with a cheap continuum), 7 runs (49 to 62 atoms): 709 to 1,543 s each on 32 vCPUs (AMD EPYC, Intel Xeon).", "relaxation with outer waters by B3LYP-D4 in C-PCM water, in PySCF, 6 runs (49 to 55 atoms): 601 to 756 s each on 16 vCPUs (AMD EPYC).", "vibrations with outer waters by B3LYP-D4 in C-PCM water, in PySCF, 15 runs (49 to 62 atoms): 1,130 to 3,921 s each on 32 vCPUs (AMD EPYC, Intel Xeon).", "def2-TZVPD single points in PySCF, in three functionals in SMD water, 6 runs (49 to 55 atoms): 785 to 1,275 s each on 16 vCPUs (AMD EPYC, Intel Xeon).", "a search by a learned potential (OrbMol-v2, with a cheap continuum), with single points and forces by B3LYP-D4 in C-PCM water in PySCF (29 atoms): 942 s on 16 vCPUs (AMD EPYC).", "relaxation of the likeliest forms by B3LYP-D4 in C-PCM water, in PySCF (29 atoms): 1,001 s on 16 vCPUs (AMD EPYC).", "def2-TZVPD single points in PySCF, in four functionals in SMD water, and in ωB97M-V also in C-PCM and a vacuum (26 atoms): 473 s on 8 vCPUs (AMD EPYC).", "relaxation with outer waters by B3LYP-D4 in C-PCM water, in PySCF (62 atoms): 894 s on 32 vCPUs (AMD EPYC).", "def2-TZVPD single points in PySCF, in three functionals in SMD water (62 atoms): 1,097 s on 32 vCPUs (AMD EPYC)."]}